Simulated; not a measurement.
{"formula": "ZrVCr", "space_group": "Imma", "property": "electric field gradients and quadrupole couplings", "method": {"name": "r²SCAN", "program": "dft", "known_error": "In our tests on 74 crystals, none a known magnet or with a U, 83 quadrupole couplings lay typically 10% from the measured ones, but small ones can be far off, and in four salts with nearly degenerate d orbitals Fe's Mössbauer splittings were mostly 1.6 to 3 times too large."}, "notes": ["The gradients are for atoms at rest. Vzz is the tensor's principal value of largest size. A coupling is the size of eQVzz/h, for the isotope's tabulated quadrupole moment Q (Stone, IAEA, INDC(NDS)-0833, 2021).", "The gradients are those of the magnetic state, whose order, uneven filling of the orbitals or slight distortion can give a site a gradient or an asymmetry that the structure's symmetry forbids. Where it makes a site's atoms differ, the largest is given. An NQR line leaves out the hyperfine field of that order, which would split it.", "The remaining notes are on the crystal's structure and ground state.", "r²SCAN puts the magnetic metals Cr, Fe and Co too low in energy beside many of their compounds, so one that has been made can seem unstable, most of all where that element is among its competing phases.", "r²SCAN can give a metal moments that are too large, or that the real one lacks, and can choose the wrong order."], "caution": "Some of these results are doubtful; see the notes after them.", "structure": {"cell": {"a": 5.102, "b": 5.178, "c": 7.487}, "sites": [["Zr", "4e", 0, 0.25, 0.6259], ["V", "4a", 0, 0, 0], ["Cr", "4c", 0.25, 0.25, 0.25]], "relaxed_in": "r²SCAN", "starting_structure": "a calculated one from the Alexandria database"}, "values": {"sites": {"Zr": {"Vzz_1e21_V_per_m2": -2.03, "asymmetry": 0.19, "isotope": "91Zr", "quadrupole_coupling_size_MHz": 8.64, "highest_NQR_line_MHz": 2.57}, "V": {"Vzz_1e21_V_per_m2": 1.37, "asymmetry": 0.69, "Vzz_axis": "at 87° to its shortest bond (to V)", "isotope": "51V", "quadrupole_coupling_size_MHz": 1.72, "highest_NQR_line_MHz": 0.35}, "Cr": {"Vzz_1e21_V_per_m2": 0.67, "asymmetry": 0.91, "isotope": "53Cr", "quadrupole_coupling_size_MHz": 2.42, "highest_NQR_line_MHz": 1.37}}}, "ground_state": {"method": "r²SCAN", "program": "dft", "energy_above_hull_meV_per_atom": 66, "magnetic_order": "antiferromagnetic"}, "notes_on_the_results": {"notes": ["By Löwdin's projections, V's d orbitals hold 3.96 electrons, and dxy + dx²−y² − (dxz + dyz)/2 − dz² is +0.07, with z along the axis of Vzz. These counts move charge from anions to cations, so they compare only between sites with like neighbours, and to about 0.03 electron. A positive imbalance makes Vzz more positive, but uneven p orbitals, which aren't counted, often outweigh it.", "At Zr and Cr, a coarser mesh of k-points may change the gradient by up to a quarter, or by 0.04 × 10²¹ V/m² where it is small.", "Where the asymmetry is near 1, Vzz's sign and axis say little.", "The remaining notes are on the crystal's structure and ground state.", "In its magnetic order, a distortion strains the crystal by up to 0.2%, which is averaged out in the structure that is given."]}, "run_times": {"this_property": ["r²SCAN single point with electric field gradients, 2 runs (6 atoms, spin-polarised): 3.3 min (1,872 k-points) and 6.9 min (16×16×16 k-mesh) on 16 vCPUs (AMD EPYC).", "r²SCAN single point (6 atoms, 10×10×10 k-mesh, spin-polarised): 1.8 min on 16 vCPUs (AMD EPYC).", "Together these used 3.2 vCPU-hours."]}}